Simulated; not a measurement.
{"formula": "Lu2ZnS4", "space_group": "Pnma", "property": "elastic stiffness", "method": {"name": "r²SCAN, from the stresses under strains of about 1% with the atoms relaxed, at 0 K", "program": "dft", "known_error": "In our tests of r²SCAN on semiconductors and insulators without moments, the bulk modulus was typically 6% from the measured one (167 crystals), and the shear modulus 4%, mostly too high (57)."}, "notes": ["The constants are the independent ones, in Voigt's notation, with x along a and y in the plane of a and b.", "The first three moduli are a polycrystal's, as Hill's means of Reuss's and Voigt's bounds, and they give the sound speeds and the Debye temperature. The hydrostatic bulk modulus is a single crystal's, in the limit of zero pressure. The minimum conductivity is Cahill's estimate of what vibrations alone would carry in the same solid fully disordered, at high temperature, and isn't the crystal's.", "An elastically stable crystal can still have unstable vibrations.", "The remaining notes are on the crystal's structure and ground state.", "The gap in r²SCAN is typically 20 to 30% too narrow, by our tests."], "structure": {"cell": {"a": 13.235, "b": 7.691, "c": 6.239}, "sites": [["Lu", "4a", 0, 0, 0], ["Lu", "4c", 0.235, 0.25, 0.4974], ["Zn", "4c", 0.4086, 0.25, 0.9129], ["S", "4c", 0.0714, 0.25, 0.745], ["S", "4c", 0.4099, 0.25, 0.2775], ["S", "8d", 0.168, 0.5106, 0.2434]], "relaxed_in": "r²SCAN", "starting_structure": "a calculated one from the Materials Project"}, "values": {"bulk_modulus_GPa": 74.3, "shear_modulus_GPa": 34.7, "young_modulus_GPa": 90.0, "poisson_ratio": 0.3, "elastically_stable": true, "elastic_constants_GPa": {"C11": 112, "C12": 50.1, "C13": 52.6, "C22": 117, "C23": 51.2, "C33": 134, "C44": 35.7, "C55": 35.3, "C66": 32.8}, "density_g_per_cm3": 5.68, "hydrostatic_bulk_modulus_GPa": 74.1, "bulk_modulus_bounds_GPa": [74.1, 74.6], "shear_modulus_bounds_GPa": [34.6, 34.7], "universal_anisotropy_index": 0.03, "bulk_over_shear_modulus": 2.15, "young_moduli_along_x_y_z_GPa": [82.0, 87.9, 102], "linear_compressibilities_along_x_y_z_per_TPa": [5.1, 4.76, 3.63], "longitudinal_sound_speed_km_per_s": 4.6, "transverse_sound_speed_km_per_s": 2.47, "mean_sound_speed_km_per_s": 2.76, "debye_temperature_K": 290, "minimum_lattice_thermal_conductivity_W_per_m_K": 0.66}, "ground_state": {"method": "r²SCAN", "program": "dft", "energy_above_hull_meV_per_atom": 12, "magnetic_order": "none"}, "run_times": {"this_property": ["r²SCAN relaxation in a fixed cell for the elastic constants, 7 runs (28 atoms, 36 k-points): from 67 s (3 steps) to 2.2 min (4 steps) on 4 vCPUs, summing to 11 min."]}}